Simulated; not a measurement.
{"formula": "Mg2HgTe3", "space_group": "Cc", "property": "quasiparticle band gap", "method": {"name": "G₀W₀ from r²SCAN, without phonons or spin–orbit coupling, but for the values that name the coupling", "program": "dft", "known_error": "In our tests on 16 semiconductors with heavy atoms, none an oxide, G₀W₀ from r²SCAN missed the measured band gap by 0.2 eV on average without spin–orbit coupling, and by 0.13 with it."}, "notes": ["For the gap with spin–orbit coupling, each band edge is moved as the coupling moves it in r²SCAN.", "The DFT code gives the quasiparticle levels, and our own scripts extrapolate them in plane waves and k-points and interpolate them onto a denser mesh of k-points."], "structure": {"cell": {"a": 7.917, "b": 13.709, "c": 7.936, "beta": 109.59}, "sites": [["Mg", "4a", 0, 0.0827, 0], ["Mg", "4a", 0.0044, 0.2496, 0.5006], ["Hg", "4a", 0.0025, 0.4159, 0.9991], ["Te", "4a", 0.3739, 0.0854, 0.1207], ["Te", "4a", 0.3771, 0.253, 0.6286], ["Te", "4a", 0.3832, 0.4161, 0.128]], "relaxed_in": "r²SCAN+rVV10", "starting_structure": "a calculated one from the Alexandria database"}, "values": {"band_gap_eV": 2.51, "gap_type": "direct", "valence_top_at": "Γ", "conduction_bottom_at": "Γ", "least_direct_gap_eV": 2.51, "numerical_error_eV": 0.07, "quasiparticle_weight_at_valence_top": 0.77, "quasiparticle_weight_at_conduction_bottom": 0.79, "gap_between_the_same_states_in_r²SCAN_eV": 1.75, "gap_between_the_same_states_with_bare_exchange_eV": 7.1, "band_gap_with_spin_orbit_eV": 2.27, "least_direct_gap_with_spin_orbit_eV": 2.27}, "ground_state": {"method": "r²SCAN+rVV10", "program": "dft", "energy_above_hull_meV_per_atom": 12, "band_gap_eV": 1.71, "band_gap_with_spin_orbit_eV": 1.47, "magnetic_order": "none"}, "notes_on_the_results": {"notes": ["G₀W₀ starts from r²SCAN without rVV10, whose gap on this structure is 1.75 eV.", "On 18 k-points, with the screening and the empty bands cut off at 100 eV, G₀W₀'s gap is an unconverged 2.41 eV. Extrapolating the mesh, from 8 and 18 points, changes that by +0.05 eV. Extrapolating the basis, by runs with harder PAW files and cutoffs of up to 260 eV on a coarser mesh, and by a remainder that is fitted to higher cutoffs in small cells, changes it by +0.05 eV. The numerical error is about ±0.07 eV, mostly from the basis."]}, "run_times": {"this_property": ["G₀W₀@r²SCAN quasiparticle energies with their ground state, 4 runs (12 atoms): from 11 s (1 k-point, 1,009 bands, 100 eV screening cutoff) to 47 s (2×2×2 k-mesh, 1,009 bands, 100 eV screening cutoff) on 4 vCPUs (AMD EPYC), summing to 1.8 min.", "G₀W₀@r²SCAN quasiparticle energies with their ground state, 2 runs (12 atoms): 39 s (1 k-point, 3,950 bands, 260 eV screening cutoff) and 41 s (18 k-points, 1,009 bands, 100 eV screening cutoff) on 16 vCPUs (AMD EPYC).", "r²SCAN+rVV10 single point with band energies (12 atoms, 3×3×3 k-mesh, bands at 6 k-points): 12 s on 4 vCPUs (Intel Xeon 6975P-C).", "r²SCAN single point, 2 runs (12 atoms): 13 s (3×3×3 k-mesh) and 30 s (96 k-points) on 4 vCPUs (AMD EPYC).", "r²SCAN single point with band energies (12 atoms, 3×3×3 k-mesh, bands at 80 k-points): 18 s on 16 vCPUs (AMD EPYC).", "r²SCAN single point with band energies, 3 runs (12 atoms, 3×3×3 k-mesh): from 15 s (bands at 8 k-points) to 20 s (bands at 19 k-points) on 4 vCPUs (AMD EPYC), summing to 51 s.", "r²SCAN+SOC single point with band energies (12 atoms, 3×3×3 k-mesh, with a search for the band edges over many further k-points): 24 s on 16 vCPUs (AMD EPYC).", "Together these used 47 vCPU-minutes."]}}